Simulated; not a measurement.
{"formula": "AuCrGeSe3", "space_group": "Cmcm", "property": "electric field gradients and quadrupole couplings", "method": {"name": "r²SCAN", "program": "dft", "known_error": "These runs use the DFT code's usual PAW data, as the ground state did."}, "notes": ["The gradients are for atoms at rest. Vzz is the tensor's principal value of largest size. A coupling is the size of eQVzz/h, for the isotope's tabulated quadrupole moment Q (Stone, IAEA, INDC(NDS)-0833, 2021). A site's number counts its element's sites in the structure's order.", "Spin–orbit coupling is left out, which can move the gradients at and beside Au. In our tests it moved some heavy elements' by next to nothing, and Bi's in Bi₂Se₃ by over half.", "The gradients are those of the magnetic state, whose order, uneven filling of the orbitals or slight distortion can give a site a gradient or an asymmetry that the structure's symmetry forbids. Where it makes a site's atoms differ, the largest is given. An NQR line leaves out the hyperfine field of that order, which would split it.", "The remaining notes are on the crystal's structure and ground state.", "r²SCAN can choose the wrong magnetic order, or give one to a crystal that really has none."], "caution": "The crystal's structure or ground state is in some doubt; see the notes after the results.", "values": {"sites": {"Au": {"Vzz_1e21_V_per_m2": -35.8, "asymmetry": 0.12, "Vzz_axis": "along c", "isotope": "197Au", "quadrupole_coupling_size_MHz": 473, "highest_NQR_line_MHz": 237}, "Cr": {"Vzz_1e21_V_per_m2": 4.78, "asymmetry": 0.23, "isotope": "53Cr", "quadrupole_coupling_size_MHz": 17.4, "highest_NQR_line_MHz": 8.75}, "Ge": {"Vzz_1e21_V_per_m2": 7.89, "asymmetry": 0.64, "isotope": "73Ge", "quadrupole_coupling_size_MHz": 37.4, "highest_NQR_line_MHz": 6.02}, "Se1": {"Vzz_1e21_V_per_m2": -2.38, "asymmetry": 0.37}, "Se2": {"Vzz_1e21_V_per_m2": 15.5, "asymmetry": 0.18}}}, "structure": {"cell": {"a": 3.75, "b": 13.601, "c": 10.141}, "sites": [["Au", "4c", 0, 0.3287, 0.25], ["Cr", "4a", 0, 0, 0], ["Ge", "4c", 0, 0.6811, 0.25], ["Se", "4c", 0, 0.0467, 0.25], ["Se", "8f", 0, 0.3736, 0.0152]], "relaxed_in": "r²SCAN", "starting_structure": "a calculated one from the Open Quantum Materials Database"}, "ground_state": {"method": "r²SCAN", "program": "dft", "energy_above_hull_meV_per_atom": 81, "magnetic_order": "antiferromagnetic"}, "notes_on_the_results": {"notes": ["By Löwdin's projections in the DFT code, Au's d orbitals hold 9.64 electrons, and dxy + dx²−y² − (dxz + dyz)/2 − dz² is +0.13, with z along the axis of Vzz. These counts move charge from anions to cations, so they compare only between sites with like neighbours, and to about 0.03 electron. A positive imbalance makes Vzz more positive, but uneven p orbitals, which aren't counted, often outweigh it.", "The gradient at Au is less sure than the known error says. Those of linear gold(I) were 11 to 38% too small, and those of square-planar gold(III) up to 1.9 mm/s off, most of all where the measured one is near zero.", "The remaining notes are on the crystal's structure and ground state.", "Without a U, the gap in r²SCAN of a compound with moments on an open d shell can be several times too narrow."]}, "run_times": {"this_property": ["r²SCAN single point with electric field gradients (24 atoms, 216 k-points, spin-polarised): 1.7 min on 16 vCPUs (Intel Xeon).", "r²SCAN single point (24 atoms, 216 k-points, spin-polarised): 93 s on 16 vCPUs (AMD EPYC).", "Together these used 51 vCPU-minutes."]}}